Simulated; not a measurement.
{"film": "amorphous Al₃O₃N", "guest": "Pt", "charge": "0", "method": "Plane-wave PAW DFT in our DFT code, at Γ, in fixed periodic cells with one added atom of the guest. Many starts were proposed by a learned potential, and r²SCAN found every structure here, with a cutoff of 330 eV, coarse grids and a held total spin. Energies are single points at those structures, with a free spin and the program's search for lower electronic states, in r²SCAN, r²SCAN+rVV10 and PBEsol at 570 eV, and in HSE06 and DD-PBE0 at 510 eV. (The cutoffs are smooth, and the program's warnings quote their upper ends, 10% higher.) Another method may prefer another site, spin or path than r²SCAN's. DD-PBE0 is PBE0 with 1/ε∞ of exact exchange, here 0.31. A full shell with a wide gap was tested for a magnetic state only in r²SCAN. There is no spin–orbit coupling, and no thermal or zero-point term. A cell's highest filled and lowest empty Kohn–Sham levels are given where they lie at the guest, shifted for its images, which can put them outside the gap.", "cells": "The film is modelled by 6 periodic cells, with no surface, which were chosen from 12 for a low energy and a wide gap. First the learned potential PET-MAD-S 1.6 quenched them from the melt at a median rate of about 60 K/ps, with springs to keep hot anions from pairing. r²SCAN, in an earlier build of our DFT code, then aged each by keeping whichever of over 100 local disturbances lowered it, and r²SCAN+rVV10 relaxed it to zero stress. This record uses 2 of them.", "check_against_measurements": "This film and charge haven't been checked. In the method's main check, which it missed, singly charged ions' barriers in SiO₂ and As₂Se₃ were about a quarter too low. Six looser comparisons were from 56% too low to 31% too high, and four disputed or doubtful measurements were missed by factors of 2 to 9.", "known_errors": "Cells' barriers scatter by a median 21% of their mean. A missed chain leaves a barrier too high, and a missed site too low. Searched twice as hard from another seed, 11 barriers under 2.8 eV moved by a mean of 7% (37% at worst). Higher ones are usually too high: 11 moved by a mean of 12% (39% at worst), mostly downwards. The RPA, at r²SCAN's structures, differed from 113 full shells' barriers by a mean of 4%, and VASP's r²SCAN from 14 barriers by 1%. In cells four times as large, 9 barriers at charge +1 moved by a mean of 1.4%, and 3 other saddles weren't found again. Real films have rarer and deeper traps, and other defects, than a few small cells do.", "film_alone": {"atoms_in_a_cell": {"Al": 48, "N": 16, "O": 48}, "density_g_per_cm3": 3.19, "r²SCAN_permittivity_at_Γ_as_a_median_of_three_cells": {"static": 8.93, "optical": 3.19}, "gap_at_Γ_eV": {"r²SCAN": 3.8, "r²SCAN+rVV10": 3.74, "PBEsol": 3.14, "HSE06": 4.7, "DD-PBE0": 5.99}}, "definitions": "A cell's barrier is the highest top on the lowest chain of hops found that takes the guest from its lowest site to a site at least 10 Å away, and counts from the lowest site. The search, in r²SCAN, pulled the guest from the low sites in many directions, ran elastic bands between some of them, converged the saddles that mattered, and relaxed to both sides of each. The other methods were run only at the first site and r²SCAN's one or two highest tops, so they can miss their own highest. It's that atom's own barrier, with no field and no other defect. The charge is the whole cell's, and the barrier has no correction for its images. The film's strain energy is that of its atoms as they stand, with the guest taken away, over the untouched film. Its lasting change compares the last site with the first, each emptied and relaxed. Two of the film's atoms count as bonded up to 0.33 Å over their covalent radii's sum, unless both are Si, Ge, B or P and they share two or more N, O or C neighbours. A bond is listed as broken or made only if their distance also changes by over 0.5 Å, and a metal's contacts with metals, Si or Ge aren't listed.", "this_charge's_mean_energy_over_the_stablest_at_mid-gap_eV": {"r²SCAN": 0.0, "HSE06": 0.0}, "methods_spread_percent_of_r²SCAN's": 10, "methods_agree_on_the_cells'_order": true, "by_cell": {"cell 1": {"search": "5 paths that a learned potential proposed, 389 pulls and 13 bands met 97 sites and 22 converged saddles, in 8,021 force calls, of which the last 4,702 gained little or nothing.", "r²SCAN": {"lowest_site": {"film's_bonds_changed": {"broken": {"Al–N": 2, "Al–O": 2}, "made": {"Al–O": 2, "Al–N": 1}}, "neighbours_Å": "N 2.02, O 2.08, Al 2.36, Al 3.06", "guest's_Bader_charge_e": -0.5, "cell's_moment_μB": 0, "highest_filled_level": {"over_the_film's_valence_edge_eV": 0.56, "share_on_the_guest": 0.62}, "film's_strain_energy_eV": 1.86, "atoms_within_3.6_Å_of_the_guest_xyz": "N -0.73 1.74 -0.74; O 0.79 -1.91 0.29; Al -0.55 -0.91 -2.10; Al 0.86 2.55 -0.45; Al -0.85 -2.59 0.24; Al 1.94 -2.00 -1.05; Al -2.10 2.12 0.34; Al 2.97 0.39 0.63; N -1.70 -2.18 -1.48; N 1.15 -1.29 -2.63; O -0.46 0.02 3.17; Al -1.03 1.71 -2.55; N 2.64 2.00 -0.17; O 3.18 -0.89 -0.56; N 2.33 0.86 2.35; N -1.70 -2.33 1.91; O 0.94 1.60 -2.96; O -1.71 2.28 2.04; O 0.78 3.21 1.22; O -1.46 0.09 -3.24"}, "highest_top": {"distance_from_the_lowest_site_Å": 10.6, "film's_bonds_changed_since_then": {"broken": {"Al–O": 2, "Al–N": 1}, "made": {"Al–N": 2, "Al–O": 2}}, "neighbours_Å": "O 2.07, O 2.26, Al 2.54, O 2.55", "guest's_Bader_charge_e": -0.32, "cell's_moment_μB": 0, "highest_filled_level": {"over_the_film's_valence_edge_eV": 0.73, "share_on_the_guest": 0.65}, "lowest_empty_level": {"over_the_film's_valence_edge_eV": 3.23, "share_on_the_guest": 0.28}, "film's_strain_energy_eV": 1.02, "atoms_within_3.6_Å_of_the_guest_xyz": "O 1.68 -1.16 -0.36; O -2.09 -0.25 -0.83; Al -1.46 -2.01 -0.55; O -1.40 0.47 2.08; Al 1.16 -1.22 -2.10; Al 1.13 -2.28 0.94; Al 2.73 0.24 0.19; O 2.11 1.73 -0.47; Al -2.69 0.32 0.80; O -0.42 -2.00 -2.11; O -0.07 2.82 1.23; O 1.23 0.37 -2.83; N 0.68 -1.57 2.60; O -0.26 -3.13 0.23; O -2.42 -1.63 1.24; Al -0.18 1.78 2.67; Al -2.14 0.58 -2.40; Al -1.27 -1.36 2.78; O -2.59 2.12 0.13; Al 1.22 3.15 0.04; O 1.59 1.44 2.65; O 0.33 3.03 -1.61; Al 1.60 2.02 -2.39"}, "hops": [{"top_eV": 1.68, "neighbours_at_the_top_Å": "O 2.02, Al 2.41, N 2.49, Al 2.84, Al 2.89", "next_site_eV": 0.28, "neighbours_there_Å": "N 2.02, O 2.04, Al 2.27", "guest_moves_Å": 2.0, "film's_largest_move_Å": 0.6}, {"top_eV": 0.91, "neighbours_at_the_top_Å": "N 2.02, O 2.03, Al 2.26", "next_site_eV": 0.4, "neighbours_there_Å": "N 2.01, O 2.01, Al 2.28", "guest_moves_Å": 0.1, "film's_largest_move_Å": 0.8}, {"top_eV": 2.68, "neighbours_at_the_top_Å": "O 2.21, Al 2.52, N 2.52, O 2.62", "next_site_eV": 1.12, "neighbours_there_Å": "O 2.07, O 2.08, Al 2.57, Al 2.59", "guest_moves_Å": 3.4, "film's_largest_move_Å": 0.7, "lesser_sites_passed": 2}, {"top_eV": 2.58, "neighbours_at_the_top_Å": "O 2.04, O 2.23, Al 2.50, Al 2.50, Al 2.56", "next_site_eV": 1.96, "neighbours_there_Å": "O 2.02, O 2.08, Al 2.43, Al 2.61, Al 3.04", "guest_moves_Å": 1.6, "film's_largest_move_Å": 1.0}, {"top_eV": 2.99, "neighbours_at_the_top_Å": "O 2.13, O 2.21, Al 2.35, O 2.39, Al 2.57", "next_site_eV": 1.75, "neighbours_there_Å": "O 2.01, O 2.01, Al 2.35, O 2.35, Al 2.55", "guest_moves_Å": 1.7, "film's_largest_move_Å": 0.7, "lesser_sites_passed": 1}, {"top_eV": 3.05, "neighbours_at_the_top_Å": "O 2.07, O 2.26, Al 2.54, O 2.55", "next_site_eV": 2.66, "neighbours_there_Å": "O 2.05, O 2.10, Al 2.50, Al 2.73", "guest_moves_Å": 3.0, "film's_largest_move_Å": 0.4, "lesser_sites_passed": 3}], "film's_bonds_changed_at_the_end": {"broken": {"Al–O": 2, "Al–N": 1}, "made": {"Al–N": 2, "Al–O": 2}}, "lasting_change_in_the_film_eV": 0.15}}, "cell 2": {"search": "13 paths that a learned potential proposed, 583 pulls and 16 bands met 203 sites and 95 converged saddles, in 15,971 force calls, of which the last 4,819 gained little or nothing.", "r²SCAN": {"lowest_site": {"film's_bonds_changed": {"broken": {"Al–O": 5, "Al–N": 1}, "made": {"Al–O": 5}}, "neighbours_Å": "N 2.09, O 2.10, Al 2.42, Al 2.47", "guest's_Bader_charge_e": -0.54, "cell's_moment_μB": 0, "highest_filled_level": {"over_the_film's_valence_edge_eV": 0.62, "share_on_the_guest": 0.6}, "film's_strain_energy_eV": 2.41, "atoms_within_3.6_Å_of_the_guest_xyz": "N 1.28 -0.89 -1.39; O -1.91 0.31 0.82; Al 1.35 -0.41 1.97; Al -0.03 -2.21 -1.10; Al 0.90 0.54 -2.55; Al -2.63 -0.99 -0.27; O -1.66 -1.63 -1.75; Al -1.61 0.16 2.56; O -0.83 -3.06 0.34; O 0.03 -0.07 3.22; N 0.48 2.31 -2.22; O 1.40 2.94 0.28; O 1.48 -2.15 2.12; N 3.04 0.48 1.58"}, "highest_top": {"distance_from_the_lowest_site_Å": 5.3, "film's_bonds_changed_since_then": {"broken": {"Al–O": 5}, "made": {"Al–O": 5, "Al–N": 1}}, "neighbours_Å": "O 2.08, O 2.25, O 2.35, Al 2.41, O 2.56, Al 2.61", "guest's_Bader_charge_e": -0.42, "cell's_moment_μB": 0, "highest_filled_level": {"over_the_film's_valence_edge_eV": 1.6, "share_on_the_guest": 0.58}, "film's_strain_energy_eV": 1.59, "atoms_within_3.6_Å_of_the_guest_xyz": "O 0.82 -0.05 1.91; O -0.63 -1.07 -1.87; O 0.01 1.45 -1.84; Al 2.27 -0.08 0.80; Al -0.22 -1.49 2.07; O -2.02 1.39 0.74; Al -1.40 2.01 -0.89; O 0.34 -2.59 0.80; Al -0.43 -2.74 -0.84; Al 0.32 0.09 -2.93; Al -2.87 -0.22 0.68; O -1.98 -1.32 1.79; N 2.47 1.68 0.13; Al -0.90 2.34 1.87; Al 1.62 2.42 -1.51; O 2.88 -1.72 0.45; O -3.22 -0.50 -1.11"}, "hops": [{"top_eV": 1.43, "neighbours_at_the_top_Å": "O 2.16, N 2.40, N 2.46, Al 2.59, Al 2.59, Al 2.73, Al 2.81", "next_site_eV": 0.46, "neighbours_there_Å": "O 2.07, N 2.10, Al 2.44, Al 2.50", "guest_moves_Å": 1.5, "film's_largest_move_Å": 1.0, "lesser_sites_passed": 2}, {"top_eV": 2.29, "neighbours_at_the_top_Å": "O 2.04, Al 2.31, Al 2.34, O 2.44, O 2.51, O 2.59", "next_site_eV": 0.77, "neighbours_there_Å": "O 2.04, N 2.06, Al 2.36", "guest_moves_Å": 4.2, "film's_largest_move_Å": 0.7, "lesser_sites_passed": 5}, {"top_eV": 1.9, "neighbours_at_the_top_Å": "O 2.15, O 2.28, Al 2.42, N 2.60, Al 2.61", "next_site_eV": 0.73, "neighbours_there_Å": "O 2.04, O 2.05, Al 2.38", "guest_moves_Å": 1.4, "film's_largest_move_Å": 0.7, "lesser_sites_passed": 1}, {"top_eV": 2.2, "neighbours_at_the_top_Å": "O 2.08, O 2.44, Al 2.46, N 2.56, Al 2.67, Al 2.68, Al 2.74", "next_site_eV": 1.26, "neighbours_there_Å": "O 2.08, N 2.10, Al 2.39, Al 2.47", "guest_moves_Å": 1.5, "film's_largest_move_Å": 1.5, "lesser_sites_passed": 1}, {"top_eV": 2.83, "neighbours_at_the_top_Å": "O 2.08, O 2.25, O 2.35, Al 2.41, O 2.56, Al 2.61", "next_site_eV": 1.98, "neighbours_there_Å": "O 2.01, O 2.05, Al 2.31, Al 2.39", "guest_moves_Å": 4.1, "film's_largest_move_Å": 1.5, "lesser_sites_passed": 6}, {"top_eV": 2.82, "neighbours_at_the_top_Å": "O 2.03, Al 2.33, O 2.38, Al 2.46, O 2.59, Al 2.63", "next_site_eV": 0.46, "neighbours_there_Å": "O 2.07, N 2.10, Al 2.44, Al 2.50", "guest_moves_Å": 4.1, "film's_largest_move_Å": 1.0, "lesser_sites_passed": 7}], "film's_bonds_changed_at_the_end": {"broken": {"Al–O": 5}, "made": {"Al–O": 4, "Al–N": 1}}, "lasting_change_in_the_film_eV": -1.18}}}, "run_times": ["further relaxations at one charge, in r²SCAN at the searches' cutoff, in our DFT code, 2 runs (113 atoms): 60 to 64 s each on one H100.", "a stretch of the search for hops, in r²SCAN at the searches' cutoff, in our DFT code, 4 runs (113 atoms): 324 to 1,125 s each on one H100.", "searches for saddles and their ends with a learned potential, and not DFT, 4 runs (113 atoms): 499 to 546 s each on one shared H100.", "saddles from proposed paths, in r²SCAN at the searches' cutoff, in our DFT code, 2 runs (113 atoms): 75 to 201 s each on one H100.", "single points in r²SCAN, with the search for lower states, in our DFT code, 8 runs (112 to 113 atoms): 51 to 542 s each on 8 vCPUs (AMD EPYC 9755).", "single points in r²SCAN, then r²SCAN+rVV10, then PBEsol, with the search for lower states, in our DFT code, 6 runs (113 atoms): 152 to 294 s each on 8 vCPUs (AMD EPYC 9755).", "single points in HSE06, then DD-PBE0, with the search for lower states, in our DFT code, 6 runs (113 atoms): 26 to 47 s each on one H100.", "relaxations of the film with the guest taken out, in r²SCAN at the searches' cutoff, in our DFT code, 2 runs (112 atoms): 161 to 182 s each on 4 vCPUs (AMD EPYC 9755)."]}